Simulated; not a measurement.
{"formula": "Ra2YbPuO6", "space_group": "Fm-3m", "property": "orbital make-up of the electronic states", "method": {"name": "r²SCAN+U (U = 1 eV on Pu), with Löwdin's projections of the states", "program": "dft", "known_error": "We haven't tested it with a U on an f shell, and without a U another choice of orbitals often changes a share by 10 to 60% of itself, and typically moves a centre by 0.1 eV, or by 0.3 for an early metal's d and 0.7 for a metal's p."}, "notes": ["The DFT code projects the states on free atoms' orbitals, made orthogonal by Löwdin's method, and our own script averages over energy, so counts and shares are approximate.", "A shell's centre is the mean energy of the middle 80% of its filled states, over all its element's atoms, and its marks are the means around their 10% and 90% points. Its count includes its share of the bonds, so a formally empty shell has one too.", "What a shell has below the lowest energy that is counted, as in the 2s bands of N, O and F, is left out, so its count can be short.", "Energies are from the valence-band top, and states are counted down to −12 eV. A shell may have gaps between its marks, so its centre is a mean and needn't be a level. Weight in a distant band can pull a mark far out, and the centre too.", "The U lowers the filled states of the shell that it acts on and raises the empty ones, so these figures depend on its size.", "In reality the 5f states of Pu are much changed by spin–orbit coupling and by correlation, which are left out, so their figures are only a rough guide.", "The shares of the highest filled and the lowest empty state are means over any states that are degenerate with them. Those within 0.3 eV can differ, since a flatter band nearby can outweigh that state.", "The rest of the states lies in shells that aren't named, such as most elements' outer s, or in no orbital, as between the atoms. Most metals' empty p shells aren't projected on, so their neighbours' counts and shares take in part of that weight.", "The empty d shell of Ra is projected on for the shares, and not for the counts.", "The d shells of Ra, Yb and Pu are wide enough to take in part of the neighbours' states, so their weight in the filled states can be too high.", "These states are calculated without spin–orbit coupling, which would split Yb 4f.", "The remaining notes are on the crystal's structure and ground state.", "Nearly all the compounds of Ra from which the hull is built are copies of like elements' compounds, so a missing competing phase is likelier than usual.", "r²SCAN binds trivalent Yb too weakly, by about 0.6 eV for each Yb atom beyond its usual error, and divalent YbCl₂ by 0.4, in our tests against measurement. It also puts Yb's filled 4f levels too high, which narrows the gap of a compound of divalent Yb or closes it.", "Beside the open 4f shell of trivalent Ce, Eu or Yb, the gap in r²SCAN+U usually opens at the 4f levels, and was 4 to 8 times too narrow in our tests on five oxides.", "r²SCAN+U can choose the wrong magnetic order, or give one to a crystal that really has none."], "caution": "The crystal's structure or ground state is in some doubt; see the notes after the results.", "structure": {"cell": {"a": 8.717}, "sites": [["Ra", "8c", 0.25, 0.25, 0.25], ["Yb", "4a", 0, 0, 0], ["Pu", "4b", 0.5, 0.5, 0.5], ["O", "24e", 0.2543, 0, 0]], "relaxed_in": "r²SCAN+U (U = 1 eV on Pu)", "starting_structure": "a guess, made by putting other elements into another crystal's structure, with its cell estimated from like compounds, by learned potentials and a fit to DFT's volumes"}, "values": {"filled_shells": {"Yb 5d": {"electrons_per_atom": 1.4, "centre_eV": -3.07, "lower_mark_eV": -7.8, "upper_mark_eV": -1.6}, "Yb 4f": {"electrons_per_atom": 13.0, "centre_eV": -1.4, "lower_mark_eV": -2.6, "upper_mark_eV": -0.4}, "Pu 6d": {"electrons_per_atom": 1.7, "centre_eV": -3.3, "lower_mark_eV": -7.4, "upper_mark_eV": -2.4}, "Pu 5f": {"electrons_per_atom": 4.6, "centre_eV": -1.77, "lower_mark_eV": -3.0, "upper_mark_eV": -0.4}, "O 2p": {"electrons_per_atom": 4.9, "centre_eV": -2.22, "lower_mark_eV": -3.6, "upper_mark_eV": -0.8}}, "shares_within_0.3_eV_of_the_valence_band_top_percent": {"Yb 4f": 52, "O 2p": 29, "Pu 5f": 15, "Ra 6d": 1, "the rest": 2}, "shares_within_0.3_eV_of_the_conduction_band_bottom_percent": {"Yb 4f": 90, "O 2p": 7, "Pu 5f": 2, "the rest": 1}, "shares_of_the_highest_filled_state_percent": {"Yb 4f": 45, "O 2p": 35, "Pu 5f": 16, "the rest": 3}, "shares_of_the_lowest_empty_state_percent": {"Yb 4f": 94, "O 2p": 5, "the rest": 1}}, "ground_state": {"method": "r²SCAN+U", "program": "dft", "energy_above_hull_meV_per_atom": 0, "magnetic_order": "antiferromagnetic"}, "notes_on_the_results": {"notes": ["The remaining notes are on the crystal's structure and ground state.", "The ground state's moments on plutonium are the spins alone, without the orbital moments that spin–orbit coupling brings. The real moments on plutonium, and their order, may be quite different, or they may vanish.", "The electrons with a U may settle in several states, and this is the lowest that a search found in this cell."]}, "run_times": {"this_property": ["r²SCAN+U single point with density of states, 4 runs (20 atoms, 567-point k-mesh for the density of states, spin-polarised): from 1.8 min (245 k-points) to 11 min (100 k-points) on 16 vCPUs, summing to 25 min.", "Of these, the runs added for the analysis of the shells (methods run: r²SCAN+U) used 3.3 vCPU-hours.", "Of these, the runs added for the analysis of the band edges (methods run: r²SCAN+U) used 3.3 vCPU-hours.", "A calculation may also rest on runs that weren't added for it."]}}